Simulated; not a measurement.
{"film": "amorphous In–Ga–Zn oxide (In:Ga:Zn = 2:1:1)", "defect": "one H in an oxygen vacancy", "series": "Single H atoms in oxygen vacancies in amorphous In–Ga–Zn oxide (In:Ga:Zn = 2:1:1), from site to site", "method": "Plane-wave PAW DFT in our DFT code, at the one k-point (¼, ¼, ¼) and at the film's own fixed lattice. r²SCAN found the structures, with the middle of a smooth cutoff at 330 eV in the searches and then at 540 eV. HSE06, DD-PBE0 and HISS are single points at those structures, at 510 eV. DD-PBE0 has 1/ε∞ = 0.267 of exact exchange, by the film's calculated ε∞, and HISS is a double range-separated hybrid. An even number of electrons was relaxed without spin, and then tested for a lower magnetic state in r²SCAN, but in the hybrids only at saddles with a narrow gap. \"HSE06, relaxed\" is no single point, but has each structure converged again in HSE06. At each charge DFT relaxed starting structures about the site, and for a full shell that stayed there a learned potential proposed more. The lowest form at the site was taken, which needn't be the lowest in the cell. Where hops were searched, it then settled, step by step, into any lower minimum that it reaches with its electrons kept, either over less than 0.2 eV or, if that minimum is no hop away, by a way no higher than its lowest hop. Values are for the settled form unless they say otherwise. Only forms with the H on metal were searched, and a hydroxyl beside trapped electrons may lie lower. Further electrons count as the defect's if a metal within 4.2 Å of the H has a good share of them, so their trap may be a new bond beside it. Some starts at −1 moved metals or an O by 1 to 3 Å to make room for one, and how fast such a form arises is unknown. The learned potential followed up only the first round of those starts, and only where that gave a new or lower form. A formation energy has the Fermi level at the conduction edge, counts O from ½O₂ and H from ½H₂ at rest, and has Kumagai and Oba's correction for a charge's images. A level (q/q′) is the Fermi level at which those charges tie. Levels are counted from the same method's conduction edge in the perfect cell, with its atoms at rest, so a negative one is in the gap and a positive one in the band. That edge is at Γ, from a 2×2×2 mesh. Electrons that spread over more than a quarter of the atoms are the band's, and give no value. Atoms' shares and charges, lengths and harmonic wavenumbers are r²SCAN's. A free energy adds the ideal gas and three modes for each atom that comes or goes, and no other change in the film's vibrations or edges. To see whether the glass itself had relaxed, each full shell's form was undone, with any missing O put back in the best of up to 25 holes. A form one hop away wasn't, and may include such a gain. It's the end of one of the lowest few hops, and others may end lower. In, Ga and Zn count as bonded to O within 2.65, 2.35 and 2.5 Å, and to H within 2.45, 2.2 and 2.25. A bond to O is broken or made if it passes that by 0.15 Å on both sides. Coordinates are in Å from the O, the vacant site, the H or the middle of two H.", "film's_making": "The film is modelled by 8 cubic, periodic and stoichiometric cells of 171 atoms, with no surface and no hydrogen of their own. A learned potential cooled each from a melt, at 10 K/ps from 1,900 to 700 K, at no pressure. r²SCAN relaxed the cells to zero pressure, though a cube keeps a shear stress of about 1 GPa, and aged them: it put a vacancy (neutral, and +2) or a proton at each O, or a hydride beside each metal atom, relaxed, undid that and relaxed again, and kept any form that was over 0.04 eV lower with no O–O or metal–metal bond. A wider search can still find lower ones. A sputtered or ALD film isn't made so, and its structure may differ.", "known_errors": "At 34 sites r²SCAN's search was repeated with twice the effort and another seed. Of their 60 forms, 49 kept their energy within 0.05 eV. Seven came out lower, by up to 0.4 eV (about 30% of r²SCAN's gap), and four higher, by up to 0.75. Forms in five compositions were relaxed again in cells eight times as large, in r²SCAN at the lower cutoff and with no new search. Some bare vacancies then gave their electrons to the band, and fell by 0.4 to 1.5 eV (30% of r²SCAN's gap or more), so the small cell can hold forms that a film wouldn't. They were all three neutral ones whose filled level lay within 0.3 eV of the conduction edge, three of 13 from there to 0.7, and seven of nine at +1 within 0.6, but none of 13 deeper forms. With electrons kept at the defect, 39 levels moved by 0.05 eV (root mean square; 4% of that gap), and 81 formation energies by 0.06, but 20 others, in which more than five atoms move over 0.5 Å, by 0.18 (15%). At the same structures, 16 r²SCAN levels differed in VASP by 0.04 eV, and 40 formation energies by 0.07 (root mean squares; 3 and 5% of the gap). From each method's conduction edge, 29 levels lay on average 0.57 eV higher in r²SCAN than in the RPA with G₀W₀'s edge, and 0.40 higher in HSE06 (19 and 14% of G₀W₀'s gap). DD-PBE0's and HISS's differed from the RPA's by 2 and 5% of it (root mean squares), though their gaps are 17% wider. Those tests were made before starts that rearrange the film were added at −1. With about twice the starts, that form's energy then stayed within 0.05 eV at 11 of 16 sites, fell at two, by up to 0.7 eV (about half of r²SCAN's gap), and rose at three, by up to 0.5. In cells eight times as large, 20 forms with two electrons trapped beside one H were relaxed again too. Five of the nine whose filled level lay over r²SCAN's conduction edge or within 0.3 eV of it gave them to the band, but none of 11 deeper ones. With their electrons kept, their levels moved by 0.05 eV (root mean square; 3% of r²SCAN's gap). ", "lab_check": "We found no measured thermodynamic level or formation energy of this defect in an amorphous film, so those and their trends with composition are unchecked. In crystalline ZnO, r²SCAN makes H on an O site a shallow donor, as is observed. Five of hydrogen's harmonic wavenumbers in crystalline ZnO and In₂O₃ were 5.3% from measured ones in r²SCAN (root mean square, with the stretches' anharmonicity taken out), which just misses our bar of 5%. This defect's two were 8% low and 5% high. HSE06's gap of amorphous InGaZnO₄ is 21% under measured ones, and DD-PBE0's and HISS's are 8 to 9% over.", "cell": {"atoms": "In36 Ga18 Zn18 O99", "side_Å": 13.0, "film's_density_g/cm³": 6.1}, "site": "cell 6, site 99 (In2Ga), an O that was chosen at random, apart from its cell's others", "that_O_in_the_perfect_film": {"its_metals_(and_how_many_O_each_has)": "Ga at 1.87 Å (4 O), In at 2.05 Å (5 O), In at 2.14 Å (6 O)", "Bader_charge_e": -1.28, "electron's_potential_energy_over_the_mean_at_O_eV": -0.15, "atoms_within_3.5_Å_xyz": "O 0.00 0.00 0.00; Ga -1.39 1.25 -0.11; In 1.99 0.35 -0.30; In -0.99 -1.39 -1.29; O -2.39 0.23 -1.30; O -2.07 1.52 1.55; O -0.78 2.84 -0.81; O -0.14 -0.11 -3.05; O 0.86 -2.50 -1.73; O 2.97 -1.55 -0.30; O 2.17 2.60 -0.47"}, "cell's_gap_eV": {"r²SCAN": 1.04, "HSE06": 2.12, "DD-PBE0": 2.97, "HISS": 3.05, "HSE06, relaxed": 2.19}, "calculated_static_permittivity_in_the_correction": 13.8, "charges": [{"charge": "+1", "starting_structures": "24", "hydrogen_is": "H on metal", "hydrogen": [{"nearest_O_Å": 2.896, "its_metals": "In at 1.83 Å (4 O), In at 2.09 Å (5 O)", "Bader_charge_e": -0.41}], "from_the_chosen_site_Å": 0.33, "film's_change": {"furthest_move": "O by 1.13 Å", "move_over_0.5_Å": "4 O and 1 Ga", "bonds_broken": "2 In–O", "bonds_made": "3 In–O, 1 Ga–O and 2 Zn–O"}, "atoms_within_3.5_Å_xyz": "H 0.00 0.00 0.00; In 1.75 0.49 -0.18; In -1.24 -1.14 -1.24; O 0.59 -2.28 -1.69; O -0.37 0.10 -2.95; O -2.63 0.40 -1.34; O 2.70 -1.47 0.01; Ga -2.50 1.82 -0.20; O 1.76 2.74 -0.36; O -2.34 1.73 1.61; O 2.46 0.64 -2.19; O -1.25 3.06 -0.85; O -1.50 -1.31 2.85", "H's_wavenumbers_cm⁻¹": [1382, 758, 597], "formation_energy_eV": {"r²SCAN": 3.38, "HSE06": 3.56, "DD-PBE0": 3.97, "HISS": 4.4, "HSE06, relaxed": 3.59}, "of_which_the_images'_correction_in_r²SCAN_eV": 0.07, "a_lower_form_one_hop_away": {"hop": "from H on metal to a hydroxyl", "barrier_in_r²SCAN_eV": 0.71, "formation_energy_eV": {"r²SCAN": 2.76, "HSE06": 2.75, "DD-PBE0": 3.15, "HISS": 3.53, "HSE06, relaxed": 2.78}}, "to_add_for_a_free_energy_eV": {"for its O, against 0.2 bar of O₂": {"100 °C": -0.39}, "for its H, against 0.05 bar of H₂": {"100 °C": 0.28}, "note": "Those two gases can't be in equilibrium together. In H₂, water sets a far lower potential for O, which wasn't calculated."}}, {"charge": "0", "starting_structures": "10, of which 8 gave electrons to the conduction band", "hydrogen_is": "H on metal", "hydrogen": [{"nearest_O_Å": 2.577, "its_metals": "Ga at 1.73 Å (3 O), In at 1.91 Å (3 O)", "Bader_charge_e": -0.42}], "trapped_electrons": {"of_the_highest_filled_level": "In with 3 O has 20% (and gains 0.48 e), In with 5 O has 17% (and gains 0.30 e)", "closest_of_those_metals": "In–In at 3.23 Å, against 3.60 in the perfect film"}, "from_the_chosen_site_Å": 1.0, "film's_change": {"furthest_move": "In by 1.52 Å", "move_over_0.5_Å": "2 In and 3 O", "bonds_broken": "4 In–O", "bonds_made": "4 In–O"}, "trapped_electrons'_Kohn–Sham_level_eV": {"r²SCAN": -0.26, "HSE06": -0.81, "DD-PBE0": -1.6, "HISS": -1.4, "HSE06, relaxed": -0.79}, "formation_energy_eV": {"r²SCAN": 4.88, "HSE06": 4.87, "DD-PBE0": 4.92, "HISS": 5.33, "HSE06, relaxed": 4.87}}, {"charge": "−1", "starting_structures": "66, of which 26 gave electrons to the conduction band, 1 trapped their charge elsewhere in the film and 2 went to another place or bonding", "hydrogen_is": "H on metal", "hydrogen": [{"nearest_O_Å": 2.548, "its_metals": "In at 1.74 Å (4 O)", "Bader_charge_e": -0.36}], "trapped_electrons": {"of_the_highest_filled_level": "In with 4 O has 14% (and gains 0.70 e), Ga with 3 O has 11% (and gains 0.50 e)", "closest_of_those_metals": "In–Ga at 2.80 Å, against 3.50 in the perfect film"}, "from_the_chosen_site_Å": 2.13, "film's_change": {"furthest_move": "O by 0.62 Å", "move_over_0.5_Å": "1 O and 1 In", "bonds_broken": "1 In–O and 1 Zn–O"}, "atoms_within_3.5_Å_xyz": "H 0.00 0.00 0.00; In -0.54 0.17 -1.64; O -0.61 0.36 2.45; In -1.08 -1.58 2.04; O 1.82 -2.17 0.21; O -2.31 -1.09 -1.25; O 1.50 -0.58 -2.44; O -1.50 2.04 -1.89; Ga -0.32 3.05 -0.79; Ga 2.75 -1.26 -1.11; In 2.36 2.29 -0.89; Ga 1.05 0.75 3.21; O -1.25 -3.14 0.74; O 2.59 0.57 2.23", "H's_wavenumbers_cm⁻¹": [1722, 562, 483], "trapped_electrons'_Kohn–Sham_level_eV": {"r²SCAN": -0.73, "HSE06": -1.43, "DD-PBE0": -2.24, "HISS": -2.07, "HSE06, relaxed": -1.51}, "formation_energy_eV": {"r²SCAN": 4.9, "HSE06": 4.51, "DD-PBE0": 4.16, "HISS": 4.41, "HSE06, relaxed": 4.46}, "of_which_the_images'_correction_in_r²SCAN_eV": 0.08, "to_add_for_a_free_energy_eV": {"for its O, against 0.2 bar of O₂": {"100 °C": -0.39}, "for its H, against 0.05 bar of H₂": {"100 °C": 0.28}, "note": "Those two gases can't be in equilibrium together. In H₂, water sets a far lower potential for O, which wasn't calculated."}}], "level_(+1/−1)_from_the_conduction_edge_eV": {"r²SCAN": 0.76, "HSE06": 0.47, "DD-PBE0": 0.1, "HISS": 0.0, "HSE06, relaxed": 0.44}, "that_level_with_the_lower_forms_one_hop_away_eV": {"r²SCAN": 1.07, "HSE06": 0.88, "DD-PBE0": 0.51, "HISS": 0.44, "HSE06, relaxed": 0.84}, "stable_charge_at_the_conduction_edge,_before_any_hop": {"r²SCAN": "+1", "HSE06": "+1", "DD-PBE0": "+1", "HISS": "+1", "HSE06, relaxed": "+1"}, "those_methods_agree_on_it": true, "formation_energy_of_this_site's_vacancy_with_no_H,_before_any_settling_elsewhere,_by_charge_eV": {"+2": {"r²SCAN": 4.21, "HSE06": 4.5, "DD-PBE0": 5.27, "HISS": 5.72, "HSE06, relaxed": 4.57}, "0": {"r²SCAN": 3.69, "HSE06": 3.49, "DD-PBE0": 3.53, "HISS": 3.93, "HSE06, relaxed": 3.49}}, "energy_of_filling_it_from_H₂,_for_each_H,_with_electrons_at_the_conduction_edge_eV": {"from charge 0 to +1": {"r²SCAN": -0.31, "HSE06": 0.07, "DD-PBE0": 0.43, "HISS": 0.47, "HSE06, relaxed": 0.1}, "from charge +2 to +1": {"r²SCAN": -0.82, "HSE06": -0.93, "DD-PBE0": -1.3, "HISS": -1.32, "HSE06, relaxed": -0.98}}, "notes": ["At charge +1, the film doesn't go back once the defect is undone, but in r²SCAN stays 0.06 eV over where it began.", "At charge 0, in r²SCAN, the highest filled level lies over the conduction edge or within 0.6 eV of it, so in a larger cell the band may take its electrons.", "At charge 0, the program warns of unconfirmed_state in HSE06, DD-PBE0, HISS and relaxed HSE06.", "At charge −1, a start whose charge was trapped further off, and so doesn't count as this defect's, lay 0.2 eV lower in the search."], "note_on_the_runs": "A run of rough relaxations has up to four, with the time of all and the steps of the longest.", "run_times": ["rough r²SCAN relaxations of a search, in our DFT code, 19 runs (171 atoms): 40 to 704 s each on 8 vCPUs (AMD EPYC, Intel Xeon).", "relaxations with a learned potential, and not DFT, 2 runs (171 atoms): 6 to 8 s each on one shared H100.", "rough r²SCAN relaxations of a search, in our DFT code, 26 runs (171 atoms): 123 to 1,310 s each on 4 vCPUs (AMD EPYC, Intel Xeon).", "r²SCAN relaxation and single point, in our DFT code, 5 runs (171 atoms): 220 to 511 s each on 8 vCPUs (AMD EPYC, Intel Xeon).", "single points in HSE06, DD-PBE0, HISS, with the search for lower states, in our DFT code, 2 runs (171 atoms): 41 to 52 s each on one H200.", "HSE06 relaxation and single point, in our DFT code, 2 runs (171 atoms): 22 to 28 s each on one H200.", "r²SCAN force constants by finite differences, in our DFT code, 3 runs (171 atoms): 253 to 394 s each on 8 vCPUs (AMD EPYC, Intel Xeon).", "single points in HSE06, DD-PBE0, HISS, with the search for lower states, in our DFT code, 2 runs (171 atoms): 63 to 229 s each on one H100.", "HSE06 relaxation and single point, in our DFT code, 2 runs (171 atoms): 26 to 95 s each on one H100.", "the molecule O₂ in each method, in our DFT code (2 atoms): 291 s on 8 vCPUs (AMD EPYC).", "the molecule H₂ in each method, in our DFT code (2 atoms): 179 s on 8 vCPUs (AMD EPYC).", "single points in r²SCAN, HSE06, DD-PBE0, HISS, with the search for lower states, in our DFT code (171 atoms): 135 s on one H200.", "single points in HSE06, with the search for lower states, in our DFT code (171 atoms): 36 s on one H200."]}